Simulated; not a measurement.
{"formula": "LaScAg", "space_group": "P4/nmm", "property": "orbital make-up of the electronic states", "method": {"name": "r²SCAN, with Löwdin's projections of the states", "program": "our DFT code", "known_error": "In our tests on 61 crystals, our DFT code and VASP agreed within 0.05 eV on a centre and 1 point on a share nine times in ten, but another choice of orbitals often changes a share by 10 to 60% of itself, and typically moves a centre by 0.1 eV, or by 0.3 for an early metal's d and 0.7 for a metal's p."}, "notes": ["Our DFT code projects the states on free atoms' orbitals, made orthogonal by Löwdin's method, and our own script averages over energy, so counts and shares are approximate.", "A shell's centre is the mean energy of the middle 80% of its filled states, over all its element's atoms, and its marks are the means around their 10% and 90% points. Its count includes its share of the bonds, so a formally empty shell has one too.", "Energies are from the Fermi level, and states are counted down to −12 eV, or −17 for La 5d and Sc 3d. A shell may have gaps between its marks, so its centre is a mean and needn't be a level. Weight in a distant band can pull a mark far out, and the centre too.", "Densities of states are of both spins, and are converged to about 5%, except beside narrow peaks and in dips. Those at the Fermi level are averaged over about 0.1 eV, so beside a steep edge they take in its tail.", "The rest of the states lies in shells that aren't named, such as most elements' outer s, or in no orbital, as between the atoms. Most metals' empty p shells aren't projected on, so their neighbours' counts and shares take in part of that weight.", "The d shells of La and Sc are wide enough to take in part of the neighbours' states, so their weight in the filled states and at the Fermi level can be too high.", "The f shell of La is empty in the free atom, so its count is mixed in from other states, and its weight in the filled states and at the Fermi level depends much on the projection."], "structure": {"origin_choice": 2, "cell": {"a": 4.772, "c": 7.167}, "sites": [["La", "2c", 0.25, 0.25, 0.379], ["Sc", "2a", 0.75, 0.25, 0], ["Ag", "2c", 0.25, 0.25, 0.7906]], "relaxed_in": "r²SCAN", "starting_structure": "a calculated one from the Alexandria database"}, "values": {"filled_shells": {"La 5d": {"electrons_per_atom": 2.4, "centre_eV": -1.02, "lower_mark_eV": -3.8, "upper_mark_eV": -0.2}, "La 4f": {"electrons_per_atom": 0.1, "centre_eV": -1.18, "lower_mark_eV": -5.0, "upper_mark_eV": -0.1}, "Sc 3d": {"electrons_per_atom": 1.8, "centre_eV": -1.17, "lower_mark_eV": -4.5, "upper_mark_eV": -0.2}, "Ag 4d": {"electrons_per_atom": 9.7, "centre_eV": -5.36, "lower_mark_eV": -5.5, "upper_mark_eV": -5.2}}, "states_at_the_fermi_level_per_eV_per_atom": 0.94, "mean_states_per_eV_per_atom_in_ranges_from_the_fermi_level": {"−1.5 to 0 eV": 0.91, "−0.3 to 0 eV": 1.2, "0 to 0.3 eV": 0.77, "0 to 1.5 eV": 1.24}, "shares_at_the_fermi_level_percent": {"La 5d": 38, "Sc 3d": 35, "La 4f": 3, "Ag 4d": 1, "the rest": 21}, "states_at_the_fermi_level_per_eV_per_atom_of_its_element": {"La 5d": 1.08, "La 4f": 0.092, "Sc 3d": 0.99, "Ag 4d": 0.042}}, "ground_state": {"method": "r²SCAN", "program": "our DFT code", "energy_above_hull_meV_per_atom": 11, "magnetic_order": "none"}, "notes_on_the_results": {"notes": ["Within 1.5 eV of the Fermi level the density of states, per eV and atom and averaged over about 0.1 eV, is highest (2.95) at the upper end of that range. Within 1.5 eV of the Fermi level it is lowest (0.27) at −1.00 eV."]}, "run_times": {"this_property": ["Our DFT code, r²SCAN single point with density of states (6 atoms, 320 k-points, 1,764-point k-mesh for the density of states): 32 s on 4 vCPUs (AMD EPYC)."]}}